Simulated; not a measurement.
{"formula": "MnSc2Se2S2", "space_group": "Cm", "property": "Bader charges", "method": {"name": "r²SCAN, with Bader's analysis of the density", "program": "our DFT code", "known_error": "In our tests on over 100 crystals, our DFT code's and VASP's mean charges of an element differed by 0.01 e in the median, and by about 0.3 e at most, in perchlorates, where our DFT code's match a calculation with all the electrons."}, "notes": ["Sites are numbered by element in the order of the structure's list, and are given only where an element's atoms differ by 0.05 e or more.", "A Bader charge is not an oxidation state: in a salt it's usually smaller, and in an alloy it also counts how the atoms share the space.", "Our own script averages the atoms' charges, and gives any maximum of the density on a bond between two like atoms of a non-metal or metalloid to those atoms.", "The remaining notes are on the crystal's structure and ground state.", "r²SCAN can choose the wrong magnetic order, or give one to a crystal that really has none."], "caution": "The crystal's structure or ground state is in some doubt; see the notes after the results.", "values": {"mean_charges_e": {"Mn": 1.25, "Sc": 1.82, "Se": -1.18, "S": -1.28}, "charges_of_unlike_sites_e": {"Se1": -1.15, "Se2": -1.2, "S1": -1.3, "S2": -1.25}, "mean_basin_volumes_Å3": {"Mn": 12.1, "Sc": 10.4, "Se": 31.0, "S": 28.2}}, "structure": {"cell": {"a": 13.877, "b": 3.757, "c": 6.545, "beta": 117.58}, "sites": [["Mn", "2a", 0, 0, 0], ["Sc", "2a", 0.262, 0, 0.3071], ["Sc", "2a", 0.7312, 0, 0.7543], ["Se", "2a", 0.1135, 0, 0.4644], ["Se", "2a", 0.369, 0, 0.053], ["S", "2a", 0.6335, 0, 0.0099], ["S", "2a", 0.867, 0, 0.5789]], "relaxed_in": "r²SCAN", "starting_structure": "a calculated one, made by putting other elements into a structure from the Materials Project or the Crystallography Open Database and relaxing it with the learned potential PET-OMat"}, "ground_state": {"method": "r²SCAN", "program": "our DFT code", "energy_above_hull_meV_per_atom": 32, "magnetic_order": "antiferromagnetic"}, "notes_on_the_results": {"notes": ["The remaining notes are on the crystal's structure and ground state.", "Without a U, the gap in r²SCAN of a compound with moments on an open d shell can be several times too narrow."]}, "run_times": {"this_property": ["Our DFT code, r²SCAN single point with Bader charges (14 atoms, 120 k-points, spin-polarised): 45 s on 16 vCPUs (AMD EPYC)."]}}